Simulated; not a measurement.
{"formula": "W3Al2GeSi3", "space_group": "C2", "property": "relaxed structure and formation energy", "method": {"name": "r²SCAN", "program": "our DFT code", "known_error": "On alloys and other crystals with few anions or none in our tests, it missed measured formation enthalpies by 0.05 eV per atom and volumes by 1.5% on average. Its competing phases and elements may have used any of our builds. Put on one zero, their energies agreed within 0.13 meV per atom in nine of ten, but about one magnetic run in fifty ended in another state."}, "notes": ["A learned potential took the relaxation's first steps, and DFT finished it. No distortion of lower symmetry was looked for, except any that an order of spins or orbitals brings, so the crystal may be unstable against one.", "The values with spin–orbit coupling rest on a further run, with no atom moved. All the others leave it out. In our tests on six compounds, our DFT code and VASP differed by 0.01 eV per atom on average in the coupling's effect on the formation energy.", "The hull is built from a list of measured and predicted phases of these elements, in the same method. Most of those were relaxed by a learned potential and then loosely by DFT, which in a few left the potential's cell as it was.", "In our tests the cohesive energies of 22 transition metals missed by 0.4 eV per atom on average, and a compound carries its elements' errors in proportion.", "The states at the Fermi level are averaged over about 0.1 eV.", "A label such as W1 counts that element's sites, in the structure's order.", "The formation energy is relative to bcc W, fcc Al, diamond Ge and diamond Si.", "Our list of phases has no other structure of this formula, so none was compared."], "structure": {"cell": {"a": 4.72, "b": 8.193, "c": 6.591, "beta": 90.09}, "sites": [["W", "2a", 0, 0, 0], ["W", "4c", 0.2479, 0.2476, 0.673], ["Al", "4c", 0.2424, 0.4161, 0.3361], ["Ge", "2a", 0, 0.6596, 0], ["Si", "2a", 0, 0.3412, 0], ["Si", "4c", 0.2517, 0.0802, 0.3379]], "relaxed_in": "r²SCAN", "before_relaxation": {"source": "a calculated one, made by putting other elements into a structure from the Materials Project or the Crystallography Open Database and relaxing it with the learned potential PET-OMat", "space_group": "C2", "cell": {"a": 4.745, "b": 8.236, "c": 6.642, "beta": 90.16}, "sites": [["W", "2a", 0, 0, 0], ["W", "4c", 0.2474, 0.2456, 0.673], ["Al", "4c", 0.2433, 0.414, 0.336], ["Ge", "2a", 0, 0.6596, 0], ["Si", "2a", 0, 0.3369, 0], ["Si", "4c", 0.2493, 0.0789, 0.3376]]}}, "values": {"formation_energy_eV_per_atom": -0.187, "energy_above_hull_meV_per_atom": 34, "cohesive_energy_eV_per_atom": 5.63, "band_gap_eV": 0.0, "states_at_fermi_level_per_eV_per_atom": 0.4, "unenhanced_sommerfeld_coefficient_mJ_per_K2_per_mol_of_atoms": 0.95, "density_g_per_cm3": 9.93, "volume_Å3_per_atom": 14.16, "magnetic_order": "none", "formation_energy_with_spin_orbit_eV_per_atom": -0.167, "band_gap_with_spin_orbit_eV": 0.0, "states_at_fermi_level_with_spin_orbit_per_eV_per_atom": 0.39, "dimensions_of_bonding": 3, "is_polar": true, "nearest_neighbours_Å": {"Al–Si": 2.53, "W–Ge": 2.56, "W–Si": 2.57}, "neighbours": {"W1": "5 Si (2 at 2.61, 2 at 2.69 and 1 at 2.80 Å), 2 Al at 2.62 Å, 3 Ge (2 at 2.70 and 1 at 2.79 Å) and 4 W (2 at 3.18 and 2 at 3.21 Å)", "W2": "1 Ge at 2.56 Å, 5 Si (1 at 2.57, 1 at 2.60 and 3 at 2.73 Å), 4 Al at 2.62 to 2.77 Å and 4 W at 3.18 to 3.30 Å", "Al": "5 Si at 2.53 to 2.75 Å and 5 W at 2.62 to 2.77 Å", "Ge": "5 W (2 at 2.56, 2 at 2.70 and 1 at 2.79 Å) and 5 Si (2 at 2.60, 1 at 2.61 and 2 at 2.79 Å)", "Si1": "2 Al at 2.57 Å, 5 W (2 at 2.57, 2 at 2.69 and 1 at 2.80 Å) and 3 Ge (1 at 2.61 and 2 at 2.79 Å)", "Si2": "4 Al (1 at 2.53, 1 at 2.68 and 2 at 2.75 Å), 5 W (1 at 2.60, 1 at 2.61 and 3 at 2.73 Å) and 1 Ge at 2.60 Å"}, "shortest_distances_of_other_pairs_Å": {"Al–Al": 3.15, "Si–Si": 3.17, "Al–Ge": 3.19}, "lowest_mixture_of_other_formulas": [{"formula": "W3Al2Si4", "space_group": "C2", "share_of_atoms": 0.6, "formation_energy_eV_per_atom": -0.273, "structure_is_by_analogy": true}, {"formula": "WAlSi", "space_group": "P3_212", "share_of_atoms": 0.2, "formation_energy_eV_per_atom": -0.251, "structure_is_by_analogy": true}, {"formula": "Ge", "share_of_atoms": 0.111}, {"formula": "W3Al", "space_group": "Pm-3n", "share_of_atoms": 0.089, "formation_energy_eV_per_atom": -0.082, "structure_is_by_analogy": true}], "energy_above_that_mixture_meV_per_atom": 34}, "notes_on_the_results": {"notes": ["No lower state came from starting with parallel or opposed spins."]}, "run_times": {"relaxation_and_ground_state": ["The learned potential PET-MAD, first guess at the structure, which DFT may not use (9 atoms): 12 s on 4 vCPUs (AMD EPYC).", "Our DFT code, r²SCAN single point, 13 runs: from 7 s (9 atoms, 320 k-points, light settings) to 85 s (9 atoms, 240 k-points, spin-polarised, light settings) on 4 vCPUs, summing to 5.6 min.", "Our DFT code, r²SCAN relaxation (9 atoms, 320 k-points, 6 steps): 28 s on 4 vCPUs (Intel Xeon Platinum 8488C).", "Our DFT code, r²SCAN single point with band energies (9 atoms, 360 k-points, bands at 438 k-points): 51 s on 4 vCPUs (Intel Xeon 6975P-C).", "Our DFT code, r²SCAN single point with density of states (9 atoms, 144 k-points, 1,152-point k-mesh for the density of states): 36 s on 4 vCPUs (Intel Xeon Platinum 8175M).", "Our DFT code, r²SCAN+SOC single point with density of states (9 atoms, 144 k-points, 1,152-point k-mesh for the density of states): 4 s on one H100 GPU.", "Together these used 31 vCPU-minutes and 4 s of an H100."]}}